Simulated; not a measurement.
{"formula": "CaMgBr4", "space_group": "P2/m", "property": "refractive index and optical absorption", "method": {"name": "r²SCAN+rVV10 by independent particles, moved to HSE06's gap, without excitons, local fields, phonons or spin–orbit coupling", "program": "dft", "known_error": "In our tests on 54 crystals with direct gaps over 1.2 eV, it missed the refractive index measured below the gap by 3% on average, while Abbe numbers were about a quarter too high, and absorption near the edge was often only half the measured."}, "notes": ["Local fields would lower the index and the absorption most for light polarised perpendicular to its layers. In our tests on four layered semiconductors, that index less the one within the layers was 0.2 to 0.6 too high, so a large birefringence may be half the real one, and a small one many times too small or of the wrong sign.", "The onsets rest on HSE06's gap, which is too narrow in such halides, and leave out excitons, which lower a real edge and so take back part of that error. In our tests on five, that gap lay from 1.5 eV under the measured edge of absorption to 0.3 above it.", "The remaining notes are on the crystal's structure and ground state.", "The gap of a halide in r²SCAN+rVV10 is typically 25 to 35% too narrow, by our tests."], "caution": "Some of these results are doubtful; see the notes after them.", "values": {"refractive_index_at_long_wavelengths": 1.81, "electronic_permittivity": 3.27, "refractive_index_at_589_nm": 1.84, "refractive_index_at_589_nm_by_polarisation": {"nearly perpendicular to the ab plane": 1.82, "along b": 1.85, "at 6° from a": 1.85}, "birefringence_at_long_wavelengths": 0.032, "birefringence_at_589_nm": 0.035, "abbe_number": 35, "onset_of_direct_absorption_at_1_per_μm_eV": 5.41, "onset_above_band_gap_eV": 0.17, "onset_of_direct_absorption_at_10_per_μm_eV": 6.2, "direct_absorption_at_589_nm_per_μm": 0, "efficiency_of_an_ideal_solar_cell_0.5_μm_thick_by_direct_absorption_percent": 0.0}, "structure": {"cell": {"a": 7.014, "b": 4.012, "c": 6.68, "beta": 109.88}, "sites": [["Ca", "1a", 0, 0, 0], ["Mg", "1e", 0.5, 0.5, 0], ["Br", "2m", 0.2722, 0, 0.7596], ["Br", "2n", 0.2683, 0.5, 0.246]], "relaxed_in": "r²SCAN+rVV10", "starting_structure": "a calculated one from the Alexandria database"}, "ground_state": {"method": "r²SCAN+rVV10", "program": "dft", "energy_above_hull_meV_per_atom": 19, "magnetic_order": "none"}, "notes_on_the_results": {"notes": ["Every transition is moved up by 0.54 eV, which makes the least direct gap 5.24 eV, as in HSE06. That is also its band gap.", "The transition across r²SCAN+rVV10's least direct gap, at Γ, is allowed: its Kane energy 2|p|²/m is 1.99 eV, as a mean over polarisations.", "Some polarisation reaches 1 per μm at 5.26 eV, and at 5.54 eV all of them do, a spread of 0.28 eV. The first polarisation lies nearly perpendicular to the ab plane and the last at 12° from a, 82° apart.", "Up to 12 eV, the mean ε₂, smoothed by 0.1 eV, has a peak of 6.4 at 8.5 eV.", "Spin–orbit coupling, which is left out, narrows the least direct gap by 0.12 eV, and may move the onsets by as much."]}, "run_times": {"this_property": ["HSE06 single point with band energies (6 atoms, 45 k-points, bands at 7 k-points): 11 s on 16 vCPUs (Intel Xeon).", "r²SCAN+rVV10 single point with independent-particle optics (6 atoms, 96 k-points, 24-point k-mesh for the optics, 61 bands, k·p interpolation between the k-points): 49 s on 4 vCPUs (Intel Xeon).", "r²SCAN+rVV10 single point with independent-particle optics (6 atoms, 96 k-points, 1 k-point for the optics, 23 empty bands): 18 s on 4 vCPUs (Intel Xeon).", "Together these used 7.4 vCPU-minutes."]}}